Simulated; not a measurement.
{"formula": "Ca5Pd2In", "space_group": "I4/mcm", "property": "orbital make-up of the electronic states", "method": {"name": "r²SCAN, with Löwdin's projections of the states", "program": "our DFT code", "known_error": "In our tests on 61 crystals, our DFT code and VASP agreed within 0.05 eV on a centre and 1 point on a share nine times in ten, but another choice of orbitals often changes a share by 10 to 60% of itself, and typically moves a centre by 0.1 eV, or by 0.3 for an early metal's d and 0.7 for a metal's p."}, "notes": ["Our DFT code projects the states on free atoms' orbitals, made orthogonal by Löwdin's method, and our own script averages over energy, so counts and shares are approximate.", "A shell's centre is the mean energy of the middle 80% of its filled states, over all its element's atoms, and its marks are the means around their 10% and 90% points. Its count includes its share of the bonds, so a formally empty shell has one too.", "Energies are from the Fermi level, and states are counted down to −12 eV, or −17 for In 5s and In 5p. A shell may have gaps between its marks, so its centre is a mean and needn't be a level. Weight in a distant band can pull a mark far out, and the centre too.", "Densities of states are of both spins, and are converged to about 5%, except beside narrow peaks and in dips. Those at the Fermi level are averaged over about 0.1 eV, so beside a steep edge they take in its tail.", "The rest of the states lies in shells that aren't named, such as most elements' outer s, or in no orbital, as between the atoms. Most metals' empty p shells aren't projected on, so their neighbours' counts and shares take in part of that weight.", "The empty d shell of Ca is projected on for the shares, and not for the counts.", "The d shell of Ca is wide enough to take in part of the neighbours' states, so its weight at the Fermi level can be too high.", "These states are calculated without spin–orbit coupling, which would split In 5p."], "structure": {"cell": {"a": 7.904, "c": 14.469}, "sites": [["Ca", "4c", 0, 0, 0], ["Ca", "16l", 0.1694, 0.6694, 0.1363], ["Pd", "8h", 0.3762, 0.8762, 0], ["In", "4a", 0, 0, 0.25]], "relaxed_in": "r²SCAN", "starting_structure": "a calculated one from the Alexandria database"}, "values": {"filled_shells": {"Pd 4d": {"electrons_per_atom": 9.7, "centre_eV": -2.94, "lower_mark_eV": -3.5, "upper_mark_eV": -2.3}, "In 5s": {"electrons_per_atom": 1.7, "centre_eV": -5.23, "lower_mark_eV": -5.8, "upper_mark_eV": -2.6}, "In 5p": {"electrons_per_atom": 3.7, "centre_eV": -1.04, "lower_mark_eV": -2.5, "upper_mark_eV": -0.3}}, "states_at_the_fermi_level_per_eV_per_atom": 0.28, "mean_states_per_eV_per_atom_in_ranges_from_the_fermi_level": {"−1.5 to 0 eV": 0.5, "−0.3 to 0 eV": 0.36, "0 to 0.3 eV": 0.43, "0 to 1.5 eV": 0.81}, "shares_at_the_fermi_level_percent": {"Ca 3d": 46, "In 5p": 13, "Pd 4d": 4, "In 5s": 1, "the rest": 36}, "states_at_the_fermi_level_per_eV_per_atom_of_its_element": {"Ca 3d": 0.21, "Pd 4d": 0.043, "In 5s": 0.028, "In 5p": 0.29}}, "ground_state": {"method": "r²SCAN", "program": "our DFT code", "energy_above_hull_meV_per_atom": 0, "magnetic_order": "none"}, "notes_on_the_results": {"notes": ["Within 1.5 eV of the Fermi level the density of states, per eV and atom and averaged over about 0.1 eV, is highest (1.45) at +1.40 eV. Within 1.5 eV of the Fermi level it is lowest (0.24) at −0.05 eV."]}, "run_times": {"this_property": ["Our DFT code, r²SCAN single point with density of states, 2 runs (16 atoms, 5×5×5 k-mesh, 10×10×10 k-mesh for the density of states): 36 to 40 s each on 16 vCPUs (AMD EPYC).", "Of these, the runs added for the analysis of the shells (methods run: r²SCAN) used 9.6 vCPU-minutes.", "Of these, the runs added for the analysis of the Fermi level (methods run: r²SCAN) used 11 vCPU-minutes.", "A calculation may also rest on runs that weren't added for it."]}}